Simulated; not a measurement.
{"title": "First ligand exchange, on hydroxylated monoclinic HfO₂(-111), with 2.3 terminal OH, 2.3 bridging OH and 2.3 H₂O per nm²: AlMe₂(OiPr) monomer binds at O–H and loses Me as CH₄", "sort": "first ligand exchange", "process": "Steps of this sort occur in a precursor's half-cycle of atomic layer deposition. These molecules and this surface are one of many combinations that were calculated for comparison, and need not be a working process.", "equation": "O–H* + AlMe₂(OiPr) → O–AlMe(OiPr)* + CH₄", "notation": "A star marks what is bound to the surface. Me is methyl and OiPr is isopropoxo. AlMe₂(OiPr) arrives as a monomer. Such compounds can form dimers or chains, and the energies leave out what it takes to part those.", "surface": "hydroxylated monoclinic HfO₂(-111), with 2.3 terminal OH, 2.3 bridging OH and 2.3 H₂O per nm²", "molecules": ["AlMe₂(OiPr), isopropoxodimethylaluminium (DMAI)", "CH₄, methane"], "series": [{"series": "on several surfaces: AlMe₂(OiPr) monomer binds at X–H and loses Me as CH₄", "what_changes": "the surface", "here": "hydroxylated monoclinic HfO₂(-111), with 2.3 terminal OH, 2.3 bridging OH and 2.3 H₂O per nm²"}, {"series": "on hydroxylated monoclinic HfO₂(-111), with 2.3 terminal OH, 2.3 bridging OH and 2.3 H₂O per nm²: a precursor of Al binds at O–H and loses Me as CH₄", "what_changes": "the rest of the precursor", "here": "AlMe₂(OiPr) monomer"}], "method": {"slab": "The slab was cut from the bulk crystal, with 3 trilayers, of which the lowest is held. Water was partly split on it, at places that were sought with the learned potential PET-MAD and ranked in r²SCAN+rVV10. Its back has the same ending, which is held too. The cell has r²SCAN+rVV10's own lattice constants. For this record DFT relaxed all but the 54 held atoms of the slab's 144 (Hf₃₆H₂₄O₈₄), in a periodic cell of 11.87 by 12.09 Å at 114° (1.31 nm²) that is 27.5 Å high.", "dft": "Plane-wave PAW DFT in our DFT code, with a cutoff of 540 eV (around which the plane waves fade out), the Γ point alone, Gaussian smearing of 0.01 eV and a dipole correction. Each gas is one molecule in a box, at the same cutoff. Structures were converged on r²SCAN+rVV10's own forces, to 0.03 eV/Å unless a doubt says otherwise, by our optimiser, in which a learned potential only chooses the next point. Each energy is then a single point with a search for lower electronic states, magnetic ones included. The values in HSE06-D3(BJ), rev-vdW-DF2, RPBE and ωB97M-V are such single points on r²SCAN+rVV10's structures, and not those methods' own minima or saddles. RPBE has no dispersion term, so can put a state that dispersion binds, as it does a large adsorbed molecule, far too high.", "search": "Paths were searched with the potential PET-MAD (PET-MAD-S 1.6, learned from r²SCAN without spin), with D3(BJ) added. From 30 choices of reacting atoms it relaxed 224 poses with the bonds half made, tried to climb from 33 of them to saddles, and drove the bonds from 20 other starts, and found 46 paths, repeats included. The choices were of these sorts: at an OH₂ bonded to one Hf, with that group's own hydrogen; at an OH bonded to one Hf, with that group's own hydrogen; at an OH bonded to two Hf, with that group's own hydrogen; at an OH₂ bonded to one Hf, with the proton of a neighbour, an OH bonded to one Hf; at an OH bonded to two Hf, with the proton of a neighbour, an OH bonded to one Hf; at an OH₂ bonded to one Hf, with the proton of a neighbour, an OH bonded to two Hf; at an OH bonded to one Hf, with the proton of a neighbour, an OH₂ bonded to one Hf; at an OH bonded to one Hf, with the proton of a neighbour, an OH bonded to two Hf; and 5 more. A second learned potential made 192 further searches for saddles and relaxed 200 poses of the adsorbed gas. The path that is given began as the second potential's proposal. 10 of the lowest paths were then tried in DFT. The record gives one that runs downhill from the gas if there is one, and otherwise the lowest, preferring those without side reactions. Each saddle has a negative curvature in DFT, and was followed down on both sides. A lower path, or another reaction altogether, may exist. Any barrier between the gas and the path's start wasn't searched for in DFT.", "zero_point_terms": "They are harmonic, from the vibrations of 20 atoms at and around the reacting bonds, with all the others held. Each is for r²SCAN+rVV10's own states, and needn't suit a method whose value is between others. None is given for a value whose free molecule isn't wholly among those atoms.", "warnings": "The optimiser's points go through the program's interface for dynamics, which can warn of a trajectory's energy whenever the search jumps to an unrelated structure. A real change of electronic state at a given structure shows against its single point, and is then listed as a doubt."}, "known_errors": ["This sort of step missed our check against measurements. Against 4 measured apparent activation energies, of silanes with silica's OH and of water with Al–CH₃, with zero-point terms added, r²SCAN+rVV10 was off by 0.27 eV on average (31% of their mean size), and too low in 2. On the same structures the error was 0.26 eV (30%) in HSE06-D3(BJ), 0.28 eV (33%) in rev-vdW-DF2, 0.48 eV (56%) in RPBE. Of 5 differences over 0.3 eV between those cases, r²SCAN+rVV10 had the right sign in 3, and was off by 0.45 eV (55%) on average. One reference was measured in supercritical CO₂, and one is our slope through two measured rates. No barrier of a metal precursor, or on a nitride, was checked. As a rough test of energies, one molecule's ligand exchanges in r²SCAN+rVV10 released this share of a whole cycle's measured heat, which includes the film's condensation: 72% for Al₂O₃.", "In 97 random steps of this kind, searched with one potential, a second search with twice the tries found a path more than 0.1 eV lower, or one with no barrier, in 16, where barriers averaged 0.9 eV. Three slower ones hadn't ended, and neither search can find a mechanism that wasn't among its routes.", "On our structures, mostly of non-metals, VASP's single points repeated 133 of r²SCAN+rVV10's barriers to 0.008 eV on average (1% of their mean size), and 159 reaction energies to 0.012 eV (1%). A finer k-mesh moved such values by under 0.01 eV on average (under 1%), and by 0.17 eV at most.", "Energies are electronic ones, extrapolated to no smearing, with no zero-point, thermal or entropy terms and no spin–orbit coupling. They hold for this slab and coverage, and the slab's size wasn't varied for this case."], "reacting_bonds": {"site_and_mechanism": "at an OH bonded to two Hf, with the proton of a neighbour, an OH bonded to one Hf", "bonds_to_form": ["H143–C150", "Al145–O124"], "bonds_to_break": ["O131–H143", "Al145–C150"], "pairs_that_the_search_drew_together": ["H128–O131"], "bonds_free_to_break_or_stay": ["O124–H128"]}, "outcome": "Three saddles were found on the path.", "values": [{"quantity": "barrier", "definition": "The energy of saddle 2 less that of the adsorbed complex. It's the path's largest rise from a minimum to a later saddle. The path itself starts 0.28 eV above the latter, and no barrier between those two was calculated.", "eV": {"r²SCAN+rVV10": 0.65, "HSE06-D3(BJ)": 0.67, "rev-vdW-DF2": 0.6, "RPBE": 0.73, "ωB97M-V": 0.84}, "agreement": "The slab's 4 methods with dispersion span 0.24 eV, or 37% of r²SCAN+rVV10's value.", "zero_point_term_to_add_eV": {"r²SCAN+rVV10": -0.08}}, {"quantity": "saddle's energy from the gas", "definition": "The energy of saddle 2 less that of the reactants apart. It's negative where the saddle lies below the gas's level.", "eV": {"r²SCAN+rVV10": -1.88, "HSE06-D3(BJ)": -1.87, "rev-vdW-DF2": -1.47, "RPBE": 0.29, "ωB97M-V": -1.73}, "agreement": "The slab's 4 methods with dispersion agree on the sign, and span 0.41 eV, or 22% of r²SCAN+rVV10's value. RPBE, without dispersion, has the opposite sign to r²SCAN+rVV10."}, {"quantity": "reverse barrier", "definition": "The energy of saddle 2 less that of the path's end. It's the largest such rise on the way back from the path's end.", "eV": {"r²SCAN+rVV10": 2.39, "HSE06-D3(BJ)": 2.42, "rev-vdW-DF2": 2.33, "RPBE": 2.49, "ωB97M-V": 2.58}, "agreement": "The slab's 4 methods with dispersion span 0.25 eV, or 10% of r²SCAN+rVV10's value.", "zero_point_term_to_add_eV": {"r²SCAN+rVV10": -0.09}}, {"quantity": "adsorption energy", "definition": "The energy of the adsorbed complex less that of the reactants apart. It's negative where the gas binds. The value includes a change of the surface's own, in which O133–H136 parted. Only places near the reacting sites were searched.", "eV": {"r²SCAN+rVV10": -2.53, "HSE06-D3(BJ)": -2.54, "rev-vdW-DF2": -2.06, "RPBE": -0.45, "ωB97M-V": -2.57}, "agreement": "The slab's 4 methods with dispersion agree on the sign, and span 0.51 eV, or 20% of r²SCAN+rVV10's value. RPBE, without dispersion, has the same sign as r²SCAN+rVV10."}, {"quantity": "reaction energy", "definition": "The energy of the products apart less that of the reactants apart. It's negative where the step releases energy. The surface after was relaxed from this path's end, and may not be in its lowest form.", "eV": {"r²SCAN+rVV10": -4.01, "HSE06-D3(BJ)": -4.01, "rev-vdW-DF2": -3.6, "RPBE": -2.36, "ωB97M-V": -4.05}, "agreement": "The slab's 4 methods with dispersion agree on the sign, and span 0.45 eV, or 11% of r²SCAN+rVV10's value. RPBE, without dispersion, has the same sign as r²SCAN+rVV10."}, {"quantity": "reaction energy to the lowest product found", "definition": "The same equation's energy, to the lowest product of a separate search over sites and conformers, which a learned potential proposed and DFT relaxed. No path to that product was calculated. This case's series take this value. Its route or site, before it relaxed: at an OH₂ bonded to one Hf, with that group's own hydrogen, from a start that also touches an O atom bonded to three Hf. In it O106 is bonded to Hf100, Hf104 and Hf114; O133 is bonded to H136, Al145 and Hf114; Al145 is bonded to O133, O157, O132 and C146. It's the lower of the two in r²SCAN+rVV10, but in RPBE the product of the plain reaction energy lies lower.", "eV": {"r²SCAN+rVV10": -4.07, "HSE06-D3(BJ)": -4.03, "rev-vdW-DF2": -3.6, "RPBE": -2.32, "ωB97M-V": -4.11}, "agreement": "The slab's 4 methods with dispersion agree on the sign, and span 0.51 eV, or 13% of r²SCAN+rVV10's value. RPBE, without dispersion, has the same sign as r²SCAN+rVV10."}, {"quantity": "reaction energy before anything leaves", "definition": "The energy of the path's end less that of the reactants apart.", "eV": {"r²SCAN+rVV10": -4.27, "HSE06-D3(BJ)": -4.29, "rev-vdW-DF2": -3.79, "RPBE": -2.21, "ωB97M-V": -4.31}, "agreement": "The slab's 4 methods with dispersion agree on the sign, and span 0.52 eV, or 12% of r²SCAN+rVV10's value. RPBE, without dispersion, has the same sign as r²SCAN+rVV10."}, {"quantity": "desorption energy of what leaves", "definition": "The energy of the products apart less that of the path's end. It includes the surface's relaxation afterwards, and no barrier to it was searched for.", "eV": {"r²SCAN+rVV10": 0.25, "HSE06-D3(BJ)": 0.27, "rev-vdW-DF2": 0.2, "RPBE": -0.16, "ωB97M-V": 0.27}, "agreement": "The slab's 4 methods with dispersion agree on the sign, and span 0.07 eV, or 28% of r²SCAN+rVV10's value. RPBE, without dispersion, has the opposite sign to r²SCAN+rVV10.", "zero_point_term_to_add_eV": {"r²SCAN+rVV10": -0.04}}], "rate_constants": {"about": "log₁₀ of rates in s⁻¹ over one saddle at one site, by harmonic transition-state theory. Each takes its method's energies, and r²SCAN+rVV10's quantum vibrations of the atoms that the zero-point terms cover, with those under 50 cm⁻¹ raised to that. The spread is that of the methods with dispersion. It isn't the whole error, since tunnelling, other paths, anharmonic motion and the other atoms' entropy are left out. None is given where a barrier is too low for the theory, or from a molecule that the method binds by under 3kT. They haven't been checked against measurements, and aren't rates of growth or etching.", "tables": [{"of": "From the adsorbed complex over saddle 2. The molecule can desorb instead, so this doesn't rank gases by how readily they react.", "rates": [{"celsius": 100, "log10_per_second": {"r²SCAN+rVV10": 4.8, "HSE06-D3(BJ)": 4.5, "rev-vdW-DF2": 5.5, "RPBE": 3.7, "ωB97M-V": 2.2}, "spread_in_decades": 3.3}, {"celsius": 200, "log10_per_second": {"r²SCAN+rVV10": 6.4, "HSE06-D3(BJ)": 6.1, "rev-vdW-DF2": 7.0, "RPBE": 5.5, "ωB97M-V": 4.3}, "spread_in_decades": 2.7}, {"celsius": 300, "log10_per_second": {"r²SCAN+rVV10": 7.4, "HSE06-D3(BJ)": 7.2, "rev-vdW-DF2": 7.9, "RPBE": 6.7, "ωB97M-V": 5.7}, "spread_in_decades": 2.2}, {"celsius": 400, "log10_per_second": {"r²SCAN+rVV10": 8.2, "HSE06-D3(BJ)": 8.0, "rev-vdW-DF2": 8.6, "RPBE": 7.5, "ωB97M-V": 6.7}, "spread_in_decades": 1.9}]}, {"of": "Backwards from the path's end over saddle 2. The molecule can desorb instead, so this doesn't rank gases by how readily they react.", "rates": [{"celsius": 100, "log10_per_second": {"r²SCAN+rVV10": -19.9, "HSE06-D3(BJ)": -20.3, "rev-vdW-DF2": -19.1, "RPBE": null, "ωB97M-V": -22.6}, "spread_in_decades": 3.5}, {"celsius": 200, "log10_per_second": {"r²SCAN+rVV10": -13.4, "HSE06-D3(BJ)": -13.8, "rev-vdW-DF2": -12.8, "RPBE": null, "ωB97M-V": -15.5}, "spread_in_decades": 2.7}, {"celsius": 300, "log10_per_second": {"r²SCAN+rVV10": -9.2, "HSE06-D3(BJ)": -9.5, "rev-vdW-DF2": -8.7, "RPBE": null, "ωB97M-V": -11.0}, "spread_in_decades": 2.3}, {"celsius": 400, "log10_per_second": {"r²SCAN+rVV10": -6.3, "HSE06-D3(BJ)": -6.5, "rev-vdW-DF2": null, "RPBE": null, "ωB97M-V": -7.8}}]}]}, "notes": ["Where two minima follow each other on the path, the saddle between them wasn't located. They can differ in conformation or in bonding."], "states": {"about": "All of these are r²SCAN+rVV10's, unless a key names another method. An atom's number is its place in the cell, and a bonded neighbour is any atom within about 1.3 times the sum of the covalent radii, which at a saddle can be a mere contact. Energies count from the surface before the step, with any arriving gas far away. An imaginary wavenumber is from DFT's curvature along a direction that the optimiser's model gave, so its size is a lower limit. Stiff vibrations are the harmonic ones above 1300 cm⁻¹, of the atoms around the reacting bonds alone. A slab's gap and edges are those of the whole thin slab at its k-points, surface states and underside included, so they aren't the material's own. Where a molecule has no bound empty level, its LUMO is a state of its box. The dipole is the whole cell's, and is positive where its positive end is on top.", "in_order": [{"state": "the surface before the step", "is": "a minimum", "lengths_Å": {"O131–H143": 0.96, "H128–O131": 2.19, "O124–H128": 0.97}, "stiff_vibrations_per_cm": [1414, 2906, 3616, 3831], "bonded_neighbours_Å": {"O124": "H128 0.97, Hf116 2.16, Hf100 2.22", "H128": "O124 0.97", "O131": "H143 0.96, Hf105 2.09", "H143": "O131 0.96"}, "bader_charges_e": {"O124": -1.31, "H128": 0.6, "O131": -1.27, "H143": 0.57}, "gap_eV": {"r²SCAN+rVV10": 4.85, "HSE06-D3(BJ)": 5.89}, "band_edges_from_the_vacuum_eV": {"r²SCAN+rVV10": {"highest_filled": -6.57, "lowest_empty": -1.72}, "HSE06-D3(BJ)": {"highest_filled": -7.28, "lowest_empty": -1.39}}, "dipole_e_Å": 0.0}, {"state": "the arriving gas", "is": "a molecule of AlC₅H₁₃O", "lengths_Å": {"Al145–C150": 1.95}, "bonded_neighbours_Å": {"Al145": "O157 1.70, C146 1.94, C150 1.95", "C150": "H151 1.09, H153 1.09, H152 1.09, Al145 1.95"}, "bader_charges_e": {"Al145": 2.4, "C150": -0.75}, "homo_lumo_gap_eV": {"r²SCAN+rVV10": 5.97, "HSE06-D3(BJ)": 6.39}}, {"state": "the adsorbed complex", "is": "a minimum off the path, the lowest that was found with the gas whole, which may lie at another site", "energy_eV": -2.53, "lengths_Å": {"Al145–C150": 1.97, "Al145–O133": 1.86, "O157–Hf117": 2.28}, "bonded_neighbours_Å": {"Hf117": "O111 2.06, O93 2.09, O96 2.17, O120 2.17, O123 2.19, O126 2.19, O157 2.28", "O133": "H139 0.96, Al145 1.86, Hf114 2.25", "Al145": "O157 1.85, O133 1.86, C150 1.97, C146 1.99", "C150": "H153 1.09, H152 1.10, H151 1.10, Al145 1.97", "O157": "C155 1.46, Al145 1.85, Hf117 2.28"}, "bader_charges_e": {"Hf117": 2.75, "O133": -1.39, "Al145": 2.48, "C150": -0.7, "O157": -1.36, "sum over the atoms from the gas": 0.07}, "gap_eV": {"r²SCAN+rVV10": 4.17, "HSE06-D3(BJ)": 5.08}, "dipole_e_Å": -0.01, "other_bonds_since_the_reactants": "Hf117–O157, O132–H136 and O133–Al145 formed, and O133–H136 parted"}, {"state": "the path's start", "is": "a minimum", "energy_eV": -2.25, "lengths_Å": {"H143–C150": 2.75, "Al145–O124": 1.9, "O131–H143": 0.96, "Al145–C150": 1.97, "H128–O131": 1.82, "O124–H128": 1.0}, "other_bonds_since_the_reactants": "Hf116–O157 formed"}, {"state": "saddle 1", "is": "a saddle", "energy_eV": -2.13, "lengths_Å": {"H143–C150": 2.6, "Al145–O124": 1.86, "O131–H143": 0.96, "Al145–C150": 1.98, "H128–O131": 1.24, "O124–H128": 1.22}, "angles_deg": {"O131–H143–C150": 102, "Al145–C150–H143": 92, "C150–Al145–O124": 106, "H128–O124–Al145": 91}, "imaginary_wavenumber_per_cm": 691, "bonded_neighbours_Å": {"O124": "H128 1.22, Al145 1.86, Hf100 2.21, Hf116 2.28", "H128": "O124 1.22, O131 1.24", "O131": "H143 0.96, H128 1.24, Hf105 2.17", "H143": "O131 0.96", "Al145": "O157 1.83, O124 1.86, C150 1.98, C146 1.99", "C150": "H151 1.09, H153 1.09, H152 1.10, Al145 1.98"}, "bader_charges_e": {"O124": -1.47, "H128": 0.62, "O131": -1.26, "H143": 0.59, "Al145": 2.46, "C150": -0.7}, "gap_eV": {"r²SCAN+rVV10": 4.42, "HSE06-D3(BJ)": 5.34}, "dipole_e_Å": 0.02, "other_bonds_since_the_reactants": "Hf116–O157 formed"}, {"state": "intermediate 1", "is": "a minimum", "energy_eV": -2.38, "lengths_Å": {"H143–C150": 2.93, "Al145–O124": 1.77, "O131–H143": 0.98, "Al145–C150": 2.0, "H128–O131": 0.98, "O124–H128": 2.89}, "other_bonds_since_the_reactants": "Hf116–O157 formed"}, {"state": "intermediate 2", "is": "a minimum", "energy_eV": -2.34, "lengths_Å": {"H143–C150": 2.34, "Al145–O124": 1.78, "O131–H143": 0.97, "Al145–C150": 1.99, "H128–O131": 0.98, "O124–H128": 2.7}, "other_bonds_since_the_reactants": "Hf116–O157 formed"}, {"state": "saddle 2", "is": "a saddle", "energy_eV": -1.88, "lengths_Å": {"H143–C150": 1.35, "Al145–O124": 1.73, "O131–H143": 1.29, "Al145–C150": 2.11, "H128–O131": 0.97, "O124–H128": 2.75}, "angles_deg": {"O131–H143–C150": 171, "Al145–C150–H143": 74, "C150–Al145–O124": 111, "H128–O124–Al145": 68}, "imaginary_wavenumber_per_cm": 959, "bonded_neighbours_Å": {"O124": "Al145 1.73, Hf100 2.05, Hf116 2.19", "H128": "O131 0.97", "O131": "H128 0.97, Hf105 2.19", "H143": "C150 1.35", "Al145": "O124 1.73, O157 1.80, C146 1.97, C150 2.11", "C150": "H151 1.09, H152 1.09, H153 1.10, H143 1.35, Al145 2.11"}, "bader_charges_e": {"O124": -1.5, "H128": 0.58, "O131": -1.25, "H143": 0.45, "Al145": 2.49, "C150": -0.67}, "gap_eV": {"r²SCAN+rVV10": 4.83, "HSE06-D3(BJ)": 5.86}, "dipole_e_Å": 0.32, "other_bonds_since_the_reactants": "Hf116–O157 formed"}, {"state": "intermediate 3", "is": "a minimum", "energy_eV": -2.62, "lengths_Å": {"H143–C150": 1.11, "Al145–O124": 1.69, "O131–H143": 2.36, "Al145–C150": 2.49, "H128–O131": 0.96, "O124–H128": 4.26}, "bonded_neighbours_Å": {"O124": "Al145 1.69, Hf100 2.08, Hf116 2.23", "H128": "O131 0.96", "O131": "H128 0.96, Hf105 2.09", "H143": "C150 1.11", "Al145": "O124 1.69, O157 1.75, C146 1.95, C150 2.49", "C150": "H151 1.08, H152 1.09, H153 1.10, H143 1.11, Al145 2.49"}, "bader_charges_e": {"O124": -1.52, "H128": 0.56, "O131": -1.26, "H143": -0.04, "Al145": 2.48, "C150": -0.12}, "gap_eV": {"r²SCAN+rVV10": 4.75, "HSE06-D3(BJ)": 5.63}, "dipole_e_Å": 0.63, "other_bonds_since_the_reactants": "Hf116–O157 formed"}, {"state": "saddle 3", "is": "a saddle", "energy_eV": -2.59, "lengths_Å": {"H143–C150": 1.09, "Al145–O124": 1.69, "O131–H143": 2.81, "Al145–C150": 2.91, "H128–O131": 0.96, "O124–H128": 3.95}, "angles_deg": {"O131–H143–C150": 93, "Al145–C150–H143": 61, "C150–Al145–O124": 105, "H128–O124–Al145": 72}, "imaginary_wavenumber_per_cm": 50, "bonded_neighbours_Å": {"O124": "Al145 1.69, Hf100 2.09, Hf116 2.24", "H128": "O131 0.96", "O131": "H128 0.96, Hf105 2.10", "H143": "C150 1.09", "Al145": "O124 1.69, O157 1.74, C146 1.94", "C150": "H151 1.09, H152 1.09, H143 1.09, H153 1.09"}, "bader_charges_e": {"O124": -1.53, "H128": 0.56, "O131": -1.27, "H143": -0.04, "Al145": 2.46, "C150": -0.02}, "gap_eV": {"r²SCAN+rVV10": 4.74, "HSE06-D3(BJ)": 5.6}, "dipole_e_Å": 0.59, "other_bonds_since_the_reactants": "Hf116–O157 formed"}, {"state": "the path's end", "is": "a minimum", "energy_eV": -4.27, "lengths_Å": {"H143–C150": 1.09, "Al145–O124": 1.74, "O131–H143": 3.18, "Al145–C150": 5.16, "H128–O131": 0.97, "O124–H128": 3.53}, "bonded_neighbours_Å": {"O124": "Al145 1.74, Hf100 2.04, Hf116 2.18", "H128": "O131 0.97", "O131": "H128 0.97, Al145 1.85, Hf105 2.29", "H143": "C150 1.09", "Al145": "O124 1.74, O157 1.80, O131 1.85, C146 1.95", "C150": "H151 1.09, H143 1.09, H152 1.09, H153 1.09"}, "bader_charges_e": {"O124": -1.49, "H128": 0.59, "O131": -1.41, "H143": 0.0, "Al145": 2.51, "C150": -0.02}, "gap_eV": {"r²SCAN+rVV10": 4.87, "HSE06-D3(BJ)": 5.91}, "dipole_e_Å": 0.19, "other_bonds_since_the_reactants": "Hf116–O157 and O131–Al145 formed"}, {"state": "the surface after the step", "is": "a minimum", "lengths_Å": {"Al145–O124": 1.74, "H128–O131": 0.97, "O124–H128": 3.51}, "stiff_vibrations_per_cm": [1412, 1449, 1453, 2885, 3007, 3074, 3082, 3745], "bonded_neighbours_Å": {"O124": "Al145 1.74, Hf100 2.04, Hf116 2.18", "H128": "O131 0.97", "O131": "H128 0.97, Al145 1.85, Hf105 2.29", "Al145": "O124 1.74, O157 1.80, O131 1.85, C146 1.94"}, "bader_charges_e": {"O124": -1.49, "H128": 0.59, "O131": -1.41, "Al145": 2.51}, "gap_eV": {"r²SCAN+rVV10": 4.84, "HSE06-D3(BJ)": 5.87}, "band_edges_from_the_vacuum_eV": {"r²SCAN+rVV10": {"highest_filled": -6.35, "lowest_empty": -1.52}, "HSE06-D3(BJ)": {"highest_filled": -7.07, "lowest_empty": -1.2}}, "dipole_e_Å": 0.15, "other_bonds_since_the_reactants": "Hf116–O157 and O131–Al145 formed"}, {"state": "the leaving gas", "is": "a molecule of CH₄", "lengths_Å": {"H143–C150": 1.09}, "bonded_neighbours_Å": {"H143": "C150 1.09", "C150": "H151 1.09, H153 1.09, H143 1.09, H152 1.09"}, "bader_charges_e": {"H143": -0.01, "C150": 0.02}, "homo_lumo_gap_eV": {"r²SCAN+rVV10": 9.74, "HSE06-D3(BJ)": 10.18}}]}, "structures": {"about": "Positions in Å of the reacting groups and the atoms that hold them, with the vacuum along +z. The slab is periodic in its plane, so two bonded atoms may be printed a cell apart. The minima and saddles are r²SCAN+rVV10's.", "the path's start": "Hf100 7.75 5.34 14.51; Hf105 8.25 9.31 14.76; Hf116 4.93 7.23 15.26; O124 6.84 6.37 16.32; H128 7.36 7.21 16.42; O131 7.90 8.92 16.78; H143 8.68 8.87 17.34; Al145 6.25 6.37 18.12; C146 5.36 4.94 19.16; H147 4.35 4.60 18.91; H148 5.25 5.48 20.10; H149 5.96 4.06 19.43; C150 7.81 6.99 19.15; H151 7.85 8.07 19.32; H152 8.74 6.70 18.65; H153 7.83 6.52 20.14; C154 4.80 8.63 19.64; C155 4.10 8.31 18.33; C156 2.75 7.67 18.54; O157 4.93 7.47 17.49; H158 4.18 9.31 20.22; H159 5.76 9.12 19.46; H160 4.96 7.74 20.25; H161 3.96 9.24 17.78; H162 2.26 7.50 17.58; H163 2.84 6.72 19.07; H164 2.11 8.33 19.13", "saddle 1": "Hf100 7.72 5.36 14.55; Hf105 8.24 9.30 14.71; Hf116 4.95 7.22 15.28; O124 6.82 6.39 16.29; H128 7.40 7.44 16.49; O131 7.89 8.55 16.72; H143 8.68 8.42 17.26; Al145 6.25 6.32 18.06; C146 5.32 4.92 19.11; H147 4.30 4.59 18.87; H148 5.20 5.51 20.03; H149 5.89 4.05 19.44; C150 7.80 6.87 19.15; H151 7.87 7.95 19.35; H152 8.74 6.57 18.68; H153 7.78 6.39 20.13; C154 4.81 8.61 19.66; C155 4.11 8.29 18.35; C156 2.76 7.63 18.57; O157 4.94 7.47 17.50; H158 4.19 9.29 20.24; H159 5.77 9.09 19.48; H160 4.98 7.71 20.26; H161 3.95 9.22 17.81; H162 2.27 7.47 17.61; H163 2.87 6.68 19.09; H164 2.12 8.28 19.17", "saddle 2": "Hf100 7.72 5.37 14.53; Hf105 8.27 9.32 14.77; Hf116 5.00 7.18 15.26; O124 6.76 6.21 16.14; H128 6.89 8.89 16.74; O131 7.83 9.12 16.91; H143 8.09 8.13 17.69; Al145 6.67 6.49 17.84; C146 6.32 5.08 19.18; H147 5.27 4.77 19.27; H148 6.59 5.46 20.17; H149 6.92 4.18 19.03; C150 8.50 7.21 18.59; H151 8.21 7.31 19.64; H152 9.42 7.78 18.47; H153 8.84 6.19 18.39; C154 5.23 8.63 19.70; C155 4.45 8.33 18.44; C156 3.15 7.59 18.71; O157 5.26 7.57 17.52; H158 4.64 9.26 20.37; H159 6.16 9.15 19.47; H160 5.46 7.70 20.25; H161 4.21 9.27 17.93; H162 2.61 7.44 17.78; H163 3.35 6.61 19.16; H164 2.52 8.16 19.38", "saddle 3": "Hf100 7.73 5.38 14.53; Hf105 8.25 9.32 14.81; Hf116 4.99 7.21 15.22; O124 6.77 6.24 16.16; H128 8.77 9.42 17.38; O131 7.95 9.33 16.89; H143 8.05 7.82 19.26; Al145 6.43 6.48 17.80; C146 6.57 5.22 19.27; H147 5.61 4.71 19.45; H148 6.83 5.71 20.21; H149 7.32 4.46 19.08; C150 8.97 7.30 18.96; H151 9.23 6.56 19.71; H152 9.76 8.04 18.88; H153 8.89 6.82 17.98; C154 5.06 8.60 19.68; C155 4.27 8.34 18.41; C156 2.92 7.72 18.68; O157 5.03 7.47 17.54; H158 4.52 9.31 20.32; H159 6.02 9.05 19.44; H160 5.21 7.68 20.25; H161 4.13 9.27 17.87; H162 2.39 7.56 17.74; H163 3.01 6.76 19.19; H164 2.31 8.38 19.30", "the path's end": "Hf100 7.72 5.38 14.53; Hf105 8.24 9.30 14.74; Hf116 4.99 7.18 15.26; O124 6.78 6.27 16.11; H128 8.79 8.88 17.37; O131 7.92 8.81 16.96; H143 9.38 11.35 18.21; Al145 7.03 7.28 17.51; C146 7.96 6.57 19.06; H147 7.42 5.72 19.51; H148 8.12 7.29 19.86; H149 8.94 6.19 18.76; C150 10.41 11.07 18.44; H151 10.51 10.86 19.51; H152 11.06 11.90 18.18; H153 10.70 10.17 17.89; C154 5.15 8.55 19.72; C155 4.42 8.32 18.41; C156 3.13 7.55 18.60; O157 5.26 7.60 17.49; H158 4.52 9.12 20.40; H159 6.07 9.11 19.56; H160 5.40 7.60 20.20; H161 4.18 9.28 17.95; H162 2.61 7.44 17.65; H163 3.33 6.56 19.01; H164 2.46 8.08 19.28"}, "notes_on_the_results": {"doubts": ["By the adsorbed complex, O133–H136 parted too. The equation doesn't show that, and the energies include it."]}, "run_times": ["search for the step's paths with the learned potential PET-MAD and D3(BJ) (164 atoms): 12,500 s on 16 vCPUs (Intel Xeon).", "first guesses at the step's saddles with the learned potential PET-MAD and D3(BJ) (164 atoms): 901 s on 16 vCPUs (AMD EPYC).", "searches for saddles and their ends with a learned potential, and not DFT, 3 runs (164 atoms): 29 to 213 s each on one shared H100.", "turning groups about their bonds, with no energies: 5 s on 4 vCPUs (AMD EPYC).", "relaxations with a learned potential, and not DFT, 2 runs (159 to 164 atoms): 66 to 84 s each on one shared H100.", "checks of the proposed structures with the learned potential PET-MAD and D3(BJ), 2 runs (164 atoms): 65 to 954 s each on 8 vCPUs (AMD EPYC, Intel Xeon).", "r²SCAN+rVV10 relaxation in our DFT code, with the learned potential PET-MAD choosing the steps, 10 runs (144 to 164 atoms): 61 to 141 s each on 16 vCPUs (AMD EPYC, Intel Xeon).", "r²SCAN+rVV10 single point in our DFT code, with a search for lower electronic states, 18 runs (144 to 164 atoms): 117 to 376 s each on 16 vCPUs (AMD EPYC, AMD EPYC 9755, Intel Xeon).", "r²SCAN+rVV10 relaxation of a molecule in our DFT code, with the learned potential PET-MAD choosing the steps, 3 runs (5 to 20 atoms): 21 to 46 s each on 8 vCPUs (AMD EPYC).", "r²SCAN+rVV10 single point of a molecule in our DFT code, with a search for lower electronic states, 3 runs (5 to 20 atoms): 20 to 35 s each on 8 vCPUs (AMD EPYC, AMD EPYC 9755).", "r²SCAN+rVV10 search for saddles and their ends in our DFT code, with the learned potential PET-MAD choosing the steps, 3 runs (164 atoms): 617 to 7,275 s each on 16 vCPUs (AMD EPYC, Intel Xeon).", "search for the lowest product with the learned potential PET-MAD and D3(BJ) (164 atoms): 701 s on 16 vCPUs (Intel Xeon).", "relaxations with the learned potential PET-MAD and D3(BJ) (159 atoms): 114 s on 16 vCPUs (AMD EPYC).", "rev-vdW-DF2 single point in our DFT code, with a search for lower electronic states, 2 runs (144 to 159 atoms): 67 to 147 s each on 16 vCPUs (AMD EPYC, AMD EPYC 9755).", "RPBE single point in our DFT code, with a search for lower electronic states, 2 runs (144 to 159 atoms): 67 to 99 s each on 16 vCPUs (AMD EPYC, Intel Xeon).", "HSE06-D3(BJ) single point in our DFT code, with a search for lower electronic states (159 atoms): 1,053 s on 16 vCPUs (AMD EPYC 9755).", "ωB97M-V single point in our DFT code, with a search for lower electronic states (159 atoms): 3,709 s on 16 vCPUs (Intel Xeon).", "rev-vdW-DF2 single point of a molecule in our DFT code, with a search for lower electronic states, 2 runs (5 to 20 atoms): 16 to 29 s each on 8 vCPUs (AMD EPYC, AMD EPYC 9755).", "RPBE single point of a molecule in our DFT code, with a search for lower electronic states, 2 runs (5 to 20 atoms): 8 to 18 s each on 8 vCPUs (AMD EPYC, AMD EPYC 9755).", "HSE06-D3(BJ) single point of a molecule in our DFT code, with a search for lower electronic states (20 atoms): 15 s on one H200.", "ωB97M-V single point of a molecule in our DFT code, with a search for lower electronic states (20 atoms): 18 s on one H200.", "HSE06-D3(BJ) single point of a molecule in our DFT code, with a search for lower electronic states (5 atoms): 14 s on 8 vCPUs (AMD EPYC 9755).", "ωB97M-V single point of a molecule in our DFT code, with a search for lower electronic states (5 atoms): 77 s on 8 vCPUs (AMD EPYC 9755).", "HSE06-D3(BJ) single point in our DFT code, with a search for lower electronic states (144 atoms): 28 s on one H100.", "ωB97M-V single point in our DFT code, with a search for lower electronic states (144 atoms): 67 s on one H100.", "rev-vdW-DF2 single points on 7 structures in our DFT code, with a search for lower electronic states (164 atoms): 841 s on 16 vCPUs (Intel Xeon 6975P-C).", "RPBE single points on 7 structures in our DFT code, with a search for lower electronic states (164 atoms): 859 s on 16 vCPUs (Intel Xeon).", "HSE06-D3(BJ) single points on 7 structures in our DFT code, with a search for lower electronic states (164 atoms): 4,334 s on 16 vCPUs (AMD EPYC).", "ωB97M-V single points on 7 structures in our DFT code, with a search for lower electronic states (164 atoms): 14,445 s on 16 vCPUs (AMD EPYC).", "r²SCAN+rVV10 force constants by finite differences in our DFT code, 8 runs (144 to 164 atoms): 561 to 3,902 s each on 16 vCPUs (AMD EPYC, AMD EPYC 9755, Intel Xeon).", "r²SCAN+rVV10 force constants by finite differences in our DFT code, 2 runs (5 to 20 atoms): 119 to 292 s each on 8 vCPUs (AMD EPYC, AMD EPYC 9755)."]}